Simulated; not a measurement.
{"formula": "ZrO2", "space_group": "Pca2_1", "property": "point defect", "of": {"defect": "Ag on Zr's site"}, "method": {"name": "r²SCAN supercell at one k-point, searched from several starting structures in PBEsol, corrected for its size, and set against HSE06's band edges, with the energies of the states that are stable or nearly so from a larger supercell of 192 atoms", "program": "VASP 6.6.1, with our DFT code for the band edges and the permittivity, and pydefect 0.10.1 for the correction", "known_error": "Twenty-nine levels of Ti to Cu, nearly all in tetrahedral semiconductors, were 0.2 eV from measured ones on average, but both in gaps of over 3.5 eV were 0.8 too high; formation energies were 0.5 eV off for Schottky and Frenkel pairs, nearly all in halides, and a like calculation of neutral oxygen vacancies was 0.8 eV off; those tests had no larger supercell and no 4d or 5d guest."}, "notes": ["Charges from +1 to −3 were calculated, in a supercell of 96 atoms whose images lie 10.6 Å apart. There, at one mean-value k-point, away from Γ, VASP relaxed 50 defect structures with PBEsol, and then, with r²SCAN, the best at each charge that the defect held. A relaxation stops, often at its first step in the second functional, once it is predicted to gain under 4 meV more in the first or 8 meV in the second, and that gain is counted. One that runs out of steps may have up to 50 meV left. The size correction (after Kumagai and Oba) uses a static permittivity of 22 to 28 by axis.", "Where Ag has a partly filled d or f shell, its levels are less sure, since r²SCAN misplaces such a shell.", "Each charge's spin was chosen at a k-point that splits degenerate levels, and in PBEsol unless another came close there, so a higher one may be the true one. Only the nearest neighbours are listed, so longer bonds may be left out. HSE06 often makes so wide a gap too narrow, by a few tenths of an eV or, in the widest, by over 2 eV, so levels may lie further from one edge or both than is given, and one just inside the true gap may be missed. The edges' error also passes into the formation energies of charged states, and of those with a shallow or localised carrier.", "The remaining notes are on the crystal's structure and ground state.", "The gap in r²SCAN is typically 20 to 30% too narrow, by our tests."], "values": {"host_band_gap_eV": 5.5, "stable_charges": null, "transition_levels": [{"charges": "+1/0", "above_valence_band_eV": null, "below_conduction_band_eV": null}, {"charges": "0/-1", "above_valence_band_eV": null, "below_conduction_band_eV": null}, {"charges": "-1/-2", "above_valence_band_eV": null, "below_conduction_band_eV": null}, {"charges": "-2/-3", "above_valence_band_eV": 2.9, "below_conduction_band_eV": 2.59}], "formation_energy_with_fermi_level_at_valence_band_top_eV": {"+1": null, "0": null, "-1": 5.22, "-2": 7.23, "-3": 10.13}, "formation_energy_with_fermi_level_in_mid_gap_eV": 1.74, "growth_for_these_energies": {"favours_the_defect": "most", "chemical_potentials_from_elements_at_0_K_eV": {"Ag": 0.0, "Zr": -8.98}, "in_equilibrium_with": ["elemental Ag", "O₂ gas at 1000 K and 1 bar"]}, "unpaired_electrons": {"+1": 0, "0": null, "-1": 0, "-2": 1, "-3": 0}, "capture_of_a_carrier": {"charge_before": -3, "captures": "hole", "zero_phonon_line_eV": 2.9, "relaxation_energy_eV": 0.91, "mean_phonon_energy_meV": 59, "huang_rhys_factor": null, "classical_barrier_to_nonradiative_capture_eV": null, "emission_peak_if_radiative_eV": 1.99, "emission_width_at_300_K_eV": 0.6}}, "structure": {"cell": {"a": 5.287, "b": 5.073, "c": 5.098}, "sites": [["Zr", "4a", 0.0306, 0.2336, 0], ["O", "4a", 0.1342, 0.4323, 0.3582], ["O", "4a", 0.2294, 0.9637, 0.7512]], "relaxed_in": "r²SCAN", "starting_structure": "a calculated one from the Materials Project"}, "ground_state": {"method": "r²SCAN", "program": "our DFT code", "energy_above_hull_meV_per_atom": 17, "magnetic_order": "none"}, "notes_on_the_results": {"notes": ["Aligned by the mean electrostatic potential, HSE06's valence-band top lies 0.73 eV below r²SCAN's, and its conduction-band bottom 0.38 eV above r²SCAN's, whose gap is 4.39 eV with the supercell's settings. Unless it is said below, a deep level stays put while those edges move, so its depth changes by that edge's shift.", "With r²SCAN, VASP also relaxed the states that are stable or nearly so in a larger supercell, of 192 atoms whose images lie 14.4 Å apart, and corrected them likewise. That changed their energies by +0.02 eV at +1, 0.00 eV at 0, 0.00 eV at −1, −0.03 eV at −2 and −0.03 eV at −3. The results include those changes, while the structures, the relaxation that follows a capture and any other state's energy are the first cell's.", "At a charge of −3, it has 7 O at 2.19 to 2.57 Å, where Zr had 7 O at 2.04 to 2.27 Å. At a charge of −2, with one unpaired electron and 49% of the atoms' spin on one Ag, it has 5 O at 2.09 to 2.48 Å, where Zr had 7 O at 2.04 to 2.27 Å (of which 2 O are now 2.59 to 2.70 Å away). At a charge of −1, it has 4 O at 2.01 to 2.10 Å, where Zr had 7 O at 2.04 to 2.27 Å (of which 3 O are now 2.46 to 2.74 Å away), and lies 0.3 Å off the site. At a charge of 0, with one unpaired electron and 63% of the atoms' spin on one O and one Ag, it has 5 O at 2.03 to 2.24 Å, where Zr had 7 O at 2.04 to 2.27 Å (of which 2 O are now 2.50 to 2.71 Å away), and lies 0.3 Å off the site. At a charge of +1, it has 6 O at 2.03 to 2.24 Å, where Zr had 7 O at 2.04 to 2.27 Å (of which 1 O is now 2.77 Å away), and lies 0.3 Å off the site.", "At a charge of −3 the defect can capture a hole from the valence-band top, which frees 2.90 eV. The atoms then move, by 2.5 amu^½ Å in mass-weighted distance, and give 0.91 eV to phonons, so the emission peaks at 1.99 eV. Of that relaxation, 0.30 eV is the correction for the cell's size, mostly for the ions' polarisation beyond it. The motion and its forces are only those within the cell. By the forces that set off that motion, the phonons' mean energy is 59 meV. That makes the band 0.55 eV wide at half its height in the cold, and 0.60 eV at 300 K. The classical barrier to capture and the Huang–Rhys factor are too sensitive to the small forces that were left on the initial structure to be given. Any error in HSE06's gap passes into these energies. Stiff modes rule the phonons' mean energy, so a Huang–Rhys factor made from it would be a lower bound. This isn't the light of a transition within Ag's own d or f shells, which wasn't calculated. The hole is taken from its band's edge, though by this method it first traps itself in this crystal, by 0.52 eV, which would lower the zero-phonon line by as much. In our tests in GaN, this method's emission peaks were 0.15 to 0.9 eV too low.", "This method gives each carrier all of its band edge's move from r²SCAN to HSE06, or none of it, though a carrier may really take a part. Carriers that several atoms near the defect share, or that spread widely only in the larger supercell, are given none, which may leave the calculated state too low at a charge of +1, 0 and −1. So the energy at a charge of +1 or 0 turns on that, and isn't settled. That leaves the list of stable charges and the levels (+1/0) and (0/−1) unsettled.", "O₂ is taken as no richer than at 1000 K and 1 bar, and all else is at 0 K. With the Fermi level near enough to the conduction-band bottom its energy is below zero, so it would form until it had pushed the Fermi level back.", "This defect has no settled list of stable charges in r²SCAN, so the functionals aren't compared on those, or on whether it has donor or acceptor levels. Of the levels that can be compared, (−1/−2) differs most: r²SCAN and HSE06 put it 37% and 31% of the way up their gaps, and differ by 6% of the gap. Levels that aren't settled in r²SCAN are left out of this comparison, and the functionals may differ more on those. These results aren't independent: the hybrid starts from r²SCAN's structures and spins and tries no other charge, and r²SCAN takes HSE06's band edges. The defect wasn't calculated in DD-RSH-CAM.", "At some charges this defect may be lower with a carrier that traps itself beside it, since such a trap wasn't sought at every charge. So the values that this is likeliest to change aren't given, and the others are for the structures that were found.", "The remaining notes are on the crystal's structure and ground state.", "The crystal lies 17 meV per atom above another structure of this formula, a measured one (COD 2300296) in space group P2_1/c."]}, "run_times": {"this_property": ["Our DFT code, r²SCAN single point (12 atoms, 72 k-points): 4 s on 4 vCPUs (AMD EPYC).", "Our DFT code, HSE06 single point with band energies (12 atoms, 36 k-points, bands at 8 k-points): 55 s on 16 vCPUs (Intel Xeon).", "Our DFT code, r²SCAN single point with band energies (12 atoms, 128 k-points, bands at 4 k-points): 6 s on 4 vCPUs (AMD EPYC).", "Our DFT code, r²SCAN DFPT Γ-point phonons, permittivity and Born charges with their ground state (12 atoms, 72 k-points, further k-points of its own for the field's response): 13 s on 16 vCPUs (AMD EPYC).", "pydefect, finite-size charge corrections, 57 runs: 2 to 3 s each on 4 vCPUs (AMD EPYC), summing to 2.6 min.", "Its runs, timed or not, include those on the perfect crystal, and any on an element, but not those behind its hull of competing phases."]}}